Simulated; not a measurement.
{"formula": "SrLa3Mn3CrO12", "space_group": "R3", "property": "magnetic ground state among collinear orders", "method": {"name": "r²SCAN+U (U = 1.7 eV on Mn and 1 eV on Cr)", "program": "dft", "known_error": "On oxides and halides with a U in our tests, it told rightly whether a magnet has a net moment or is an antiferromagnet in 158 of 184, missed measured ordered moments by 0.3 μB on average, and gave an order to 10 of 11 that really have none. Its competing phases and elements may have used one too. Put on one zero, their energies agreed within 0.13 meV per atom in nine of ten, but about one magnetic run in fifty ended in another state."}, "notes": ["The moments are spins alone, and a site's is that within a sphere whose radius is about 0.4 of its atom's shortest bond.", "A label such as Mn1 counts that element's sites, in the structure's order.", "In our tests on oxides, the gap in r²SCAN with a U missed measured ones by 0.5 eV on average, and was about as often too wide as too narrow."], "caution": "Some of these results are doubtful; see the notes after them.", "values": {"magnetic_order": "ferrimagnetic", "kind_of_order_is_decided_in_this_method": true, "net_moment_μB_per_formula_unit": 8.0, "magnetisation_T": 0.4, "site_moments_μB": {"Mn1": 2.93, "Mn2": 3.7, "Mn3": 2.91, "Cr": -2.34}, "list_of_orders": [{"order": "the ground state's order (spins opposed in none of the Mn1–Mn2 pairs at 3.88 Å, all of the Cr–Mn1 pairs at 3.89 Å and all of the Cr–Mn3 pairs at 3.89 Å)", "energy_meV_per_magnetic_atom": -15.1}, {"order": "spins opposed in none of the Mn1–Mn2 pairs at 3.88 Å, none of the Cr–Mn1 pairs at 3.89 Å and all of the Cr–Mn3 pairs at 3.89 Å", "energy_meV_per_magnetic_atom": -7.4}, {"order": "spins opposed in none of the Mn1–Mn2 pairs at 3.88 Å, all of the Cr–Mn1 pairs at 3.89 Å and none of the Cr–Mn3 pairs at 3.89 Å", "energy_meV_per_magnetic_atom": -4.8}, {"order": "parallel spins", "energy_meV_per_magnetic_atom": 0}, {"order": "spins opposed in all of the Mn1–Mn2 pairs at 3.88 Å, all of the Cr–Mn1 pairs at 3.89 Å and all of the Cr–Mn3 pairs at 3.89 Å", "energy_meV_per_magnetic_atom": 188}]}, "structure": {"cell": {"a": 5.517, "c": 26.697}, "sites": [["Sr", "3a", 0, 0, 0.0002], ["La", "3a", 0, 0, 0.252], ["La", "3a", 0, 0, 0.4993], ["La", "3a", 0, 0, 0.7481], ["Mn", "3a", 0, 0, 0.3752], ["Mn", "3a", 0, 0, 0.6252], ["Mn", "3a", 0, 0, 0.8744], ["Cr", "3a", 0, 0, 0.1249], ["O", "9b", 0.0033, 0.5577, 0.4999], ["O", "9b", 0.0103, 0.5451, 0.0012], ["O", "9b", 0.114, 0.3405, 0.085], ["O", "9b", 0.1169, 0.3399, 0.5806]], "relaxed_in": "r²SCAN+U (U = 1.7 eV on Mn and 1 eV on Cr)", "starting_structure": "a calculated one from the Alexandria database"}, "ground_state": {"method": "r²SCAN+U", "program": "dft", "energy_above_hull_meV_per_atom": 9}, "notes_on_the_results": {"notes": ["By their coarse meshes of k-points, the list's energies can be several meV off.", "Spins are opposed in all of the Cr–Mn3 pairs at 3.88 Å and in all of the Cr–Mn1 pairs at 3.88 Å. The pairs that O bridges at over 140° are Cr–O–Mn at 3.88 Å (162°), all opposed; and Mn–O–Mn at 3.89 Å (163 to 167°), all parallel.", "This is the lowest state found from 32 collinear starts. The list's distances and energies, per Mn or Cr atom, are from rougher runs with fewer k-points, on the structure relaxed from parallel spins. With the two compared states relaxed and with the full k-points, this state lies 16.8 meV per Mn or Cr atom below parallel spins. The list leaves out further states, from +38 up."]}}